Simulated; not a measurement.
{"formula": "C12H8Br2N4Ni", "space_group": "Pnnm", "property": "band gap", "method": {"name": "HSE06, without phonons or spin–orbit coupling", "program": "dft", "known_error": "In our tests on 44 magnetic insulators of 3d metals, HSE06 missed the measured gap, mostly an edge of absorption, by 0.7 eV on average, and was usually too wide."}, "notes": ["The least direct gap is taken within one spin.", "Excitations within a partly filled d shell can absorb light far below this gap.", "Coordinates of k are in the reciprocal axes of the conventional cell.", "The remaining notes are on the crystal's structure and ground state.", "r²SCAN+rVV10 can choose the wrong magnetic order, or give one to a crystal that really has none."], "caution": "The crystal's structure or ground state is in some doubt; see the notes after the results.", "structure": {"cell": {"a": 7.133, "b": 26.516, "c": 3.688}, "sites": [["Ni", "2a", 0, 0, 0], ["C", "4g", 0.0534, 0.1122, 0], ["C", "4g", 0.1429, 0.1584, 0], ["C", "4g", 0.3386, 0.1588, 0], ["C", "4g", 0.3323, 0.0688, 0], ["C", "4g", 0.4347, 0.113, 0], ["C", "4g", 0.4417, 0.2048, 0], ["N", "4g", 0.1446, 0.068, 0], ["N", "4g", 0.4682, 0.7589, 0], ["H", "4g", 0.0978, 0.8902, 0], ["H", "4g", 0.0638, 0.1931, 0], ["H", "4g", 0.4024, 0.0327, 0], ["H", "4g", 0.4139, 0.8887, 0], ["Br", "4g", 0.2823, 0.4665, 0]], "relaxed_in": "r²SCAN+rVV10", "starting_structure": "a measured one from the Crystallography Open Database"}, "values": {"band_gap_eV": 2.69, "gap_type": "indirect", "valence_top_at": "zone-boundary point k = (0.5, 0, 0)", "conduction_bottom_at": "zone-boundary point k = (0.5, 0, 0.5)", "least_direct_gap_eV": 3.06, "least_direct_gap_at": "zone-boundary point k = (0, 0, 0.5)"}, "ground_state": {"method": "r²SCAN+rVV10", "program": "dft", "energy_above_hull_meV_per_atom": 283, "band_gap_eV": 1.77, "magnetic_order": "ferromagnetic", "kind_of_order_is_decided_in_this_method": false}, "notes_on_the_results": {"notes": ["Both edges belong to the majority spin.", "The remaining notes are on the crystal's structure and ground state.", "The magnetic order is undecided, since the lowest states are too close to rank with confidence."]}, "run_times": {"this_property": ["HSE06 single point with band energies (54 atoms, 18 k-points, bands at 7 k-points, spin-polarised): 67 s on 32 vCPUs (AMD EPYC)."]}}